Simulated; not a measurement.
{"formula": "FrBa2Cr2F11", "space_group": "I4/mmm", "property": "band gap", "method": {"name": "HSE06, without phonons or spin–orbit coupling, but for the values that name the coupling", "program": "dft", "known_error": "In our tests on 44 magnetic insulators of 3d metals, HSE06 missed the measured gap, mostly an edge of absorption, by 0.7 eV on average, and was usually too wide."}, "notes": ["Excitations within a partly filled d shell can absorb light far below this gap.", "That is with the moments along c, and is only an estimate, since a magnet's band edges may be other states in the two methods.", "Coordinates of k are in the reciprocal axes of the conventional cell.", "The remaining notes are on the crystal's structure and ground state.", "Nearly all the compounds of Fr from which the hull is built are copies of like elements' compounds, so a missing competing phase is likelier than usual.", "r²SCAN+U can choose the wrong magnetic order, or give one to a crystal that really has none."], "structure": {"cell": {"a": 6.064, "c": 15.19}, "sites": [["Fr", "2a", 0, 0, 0], ["Ba", "4d", 0, 0.5, 0.25], ["Cr", "4e", 0, 0, 0.3728], ["F", "2b", 0, 0, 0.5], ["F", "4e", 0, 0, 0.2478], ["F", "16m", 0.2221, 0.2221, 0.3643]], "relaxed_in": "r²SCAN+U (U = 1 eV on Cr)", "starting_structure": "a guess, made by putting other elements into another crystal's structure, with its cell estimated from like compounds, by learned potentials and a fit to DFT's volumes"}, "values": {"band_gap_eV": 5.88, "gap_type": "indirect, but nearly direct", "valence_top_at": "zone-boundary point k = (0.5, 0.5, 0)", "conduction_bottom_at": "zone-boundary point k = (0, 0, 1)", "least_direct_gap_eV": 5.91, "least_direct_gap_at": "zone-boundary point k = (0, 0, 1)", "band_gap_with_spin_orbit_eV": 5.88, "sizes_of_the_largest_moments_within_atomic_spheres_μB": {"Cr": 2.41}}, "ground_state": {"method": "r²SCAN+U", "program": "dft", "energy_above_hull_meV_per_atom": 0, "band_gap_eV": 4.11, "band_gap_with_spin_orbit_eV": 4.11, "magnetic_order": "antiferromagnetic"}, "notes_on_the_results": {"notes": ["Spin–orbit coupling doesn't change the gap in r²SCAN+U on this structure, and so is taken not to change HSE06's."]}, "run_times": {"this_property": ["HSE06 single point with band energies (16 atoms, 3×3×3 k-mesh, bands at 5 k-points, spin-polarised): 96 s on 32 vCPUs (Intel Xeon)."]}}